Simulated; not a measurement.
{"molecule": "AlMe(Me-amd)", "what": "The cross section and rate for the ionisation of (N,N'-dimethylacetamidinato)(methyl)aluminium by electrons, with its polarisability, in the gas", "formula": "C5H12AlN2", "ligands": {"Me": "methyl", "Me-amd": "N,N'-dimethylacetamidinato"}, "about": "Each species is calculated as one molecule in vacuum, in its lowest form found. Molecules are chosen to fill series, and some have never been made.", "series": ["The ions of MMe(Me-amd), in the gas", "The ions of AlMeX, in the gas", "The ions of AlMeₙ(Me-amd), in the gas"], "method": {"structure": "The lowest form found of the neutral, a doublet, from starts that the learned potential OrbMol-v2 proposed. It was relaxed in ωB97X-D3(BJ), in PySCF.", "cross_section": "The binary-encounter-Bethe (BEB) model of Kim and Rudd (Phys. Rev. A 50, 3954), a formula with no fitted constant, on the binding and kinetic energies of Hartree–Fock orbitals from PySCF 2.15.1. Those are in def2-TZVP. The level with the largest share (97%) of the orbital that ωB97X-D3(BJ)'s ion lacks is moved to ωB97M-V's vertical ionisation energy, as is any that lies above that, and the others keep Hartree–Fock's energies, which are often too deep. The rates depend strongly on those levels, so they're rougher than the peak. It's the total over all the ions that a collision gives, but leaves out excitation followed by autoionisation. Orbitals of like energies are listed together. Atoms beyond Ne have that basis uncontracted, and SBKJC core potentials, after Huo and Kim (Chem. Phys. Lett. 319, 576). Ionisation from those cores is left out.", "on_G₀W₀'s_levels": "The same sum, on ωB97X-D3(BJ)'s orbitals in that basis, with their binding energies from PySCF's G₀W₀ (density-fitted, by analytic continuation), and with no level moved. Each estimates a band of the photoelectron spectrum, without spin–orbit coupling, though beyond about 20 eV a real band often breaks up into satellites. Levels that DFT puts deeper than 40 eV only keep DFT's energies, and are marked so. A level's make-up is Löwdin's, in the free atoms' orbitals. Each spin has levels of its own, which only roughly stand for the ion's multiplets.", "dipole_and_polarisability": "ωB97M-V without its VV10 term, in PySCF, with all electrons in x2c-TZVPPall and diffuse functions. The polarisability is the electronic part alone, from the dipole in small static fields."}, "checks_against_measurements": ["On 13 measured peak cross sections of main-group molecules (etchants, CO2 and halides of Si, Ga, Ge and Sn), BEB on Hartree–Fock's levels is off by a mean of 1.54 Å² (20.6%), and it misses the limits that were set beforehand (20% in values, 50% in their differences, and 85% of those with the right sign). Its mean signed error is -9.8%, and its largest is 3.71 Å². Its differences between related molecules are 38% off, and 10 of the 11 that are clearly not zero have the right sign. On those 13, BEB on G₀W₀'s levels is off by 22.7%, and misses the limits too. On 7 more (alcohols, oxides of nitrogen and C2H2), which are too few to judge, the two are off by 12.5% and 20.6%, or 16.1% and 19.5% with a rough value for SiMe4.", "The rates, and the cross sections away from the peak, aren't checked.", "On 240 measured photoelectron bands up to 20 eV, of 50 small closed-shell molecules with no metal (matched in order), G₀W₀ is off by a mean of 0.24 eV (1.6%) and at most 1.0 eV, which passes the limit of 3% that was set beforehand. On 58 measured first bands of closed shells, many with heavy atoms, G₀W₀ is off by a mean of 0.15 eV (1.3%) and at most 0.5 eV, which passes the limit of 3% that was set beforehand. Radicals' aren't checked.", "On 16 measured polarisabilities (of hydrides, halides, three metallocenes and OsO4), ωB97M-V is off by a mean of 0.31 Å³ (3.6%), which passes the limit of 6% that was set beforehand, as do its trends. It had no case like this one, so this counts as unchecked."], "vertical_ionisation_energy_eV": {"ωB97M-V": 5.8, "PBE0-D3(BJ)": 6.03, "r²SCAN-D4": 6.09, "B2GP-PLYP-D3(BJ)": 5.93, "CCSD(T)": 5.98}, "Hartree–Fock_orbitals_[binding_eV,kinetic_eV,electrons]": [[6.5, 14.6, 1, "moved to the ionisation energy"], [9.2, 44.3, 2], [10.3, 29.9, 1], [10.8, 32.0, 1], [12.8, 40.8, 2], [13.1, 33.2, 3], [13.5, 30.6, 1], [13.8, 25.0, 4], [15.0, 38.5, 2], [15.4, 32.1, 2], [15.8, 28.6, 4], [16.1, 26.8, 2], [17.4, 26.3, 2], [18.2, 32.6, 2], [18.4, 36.0, 2], [19.9, 40.3, 2], [24.0, 31.8, 2], [24.2, 41.7, 2], [26.5, 37.4, 2], [27.7, 38.4, 2], [31.7, 50.2, 2], [35.1, 48.5, 2], [306.3, 435.9, 10], [422.9, 601.8, 4]], "BEB_cross_section_Å²": {"8 eV": 0.851, "10 eV": 1.59, "12 eV": 2.5, "15 eV": 4.21, "20 eV": 8.26, "30 eV": 14.3, "50 eV": 19.2, "70 eV": 20.2, "100 eV": 19.4, "200 eV": 15.3, "500 eV": 8.87, "1000 eV": 5.36}, "its_peak": {"eV": 71, "Å²": 20.2}, "BEB_rate_coefficient_for_Maxwellian_electrons_m³_per_s": {"kT = 2 eV": {"value": 2.1e-15, "with_the_methods'_highest_and_lowest_ionisation_energies": [1.7e-15, 2.1e-15]}, "kT = 3 eV": {"value": 8.7e-15, "with_the_methods'_highest_and_lowest_ionisation_energies": [7.8e-15, 8.7e-15]}, "kT = 5 eV": {"value": 3.7e-14, "with_the_methods'_highest_and_lowest_ionisation_energies": [3.5e-14, 3.7e-14]}, "kT = 10 eV": {"value": 1.6e-13, "with_the_methods'_highest_and_lowest_ionisation_energies": [1.5e-13, 1.6e-13]}}, "on_G₀W₀'s_levels": {"G₀W₀_levels_[binding_eV,kinetic_eV,electrons,make-up]": [[6.3, 15.9, 1, "51% Al 3p, 27% Al 3s"], [8.4, 46.2, 2, "85% N 2p"], [9.6, 32.6, 1, "60% C 2p"], [9.9, 34.2, 1, "57% C 2p, 21% N 2p"], [11.6, 42.4, 2, "52% N 2p"], [12.1, 32.9, 3, "43% C 2p, 29% N 2p"], [12.4, 30.1, 1, "40% C 2p, 23% N 2p"], [13.1, 25.4, 4, "57% C 2p, 37% H 1s"], [14.0, 38.7, 2, "50% C 2p, 26% N 2p"], [14.4, 33.8, 2, "53% C 2p, 32% H 1s"], [14.7, 29.2, 4, "59% C 2p, 31% H 1s"], [15.0, 27.4, 2, "54% C 2p, 30% H 1s"], [16.0, 26.7, 2, "55% C 2p, 22% N 2p"], [16.6, 32.5, 2, "48% C 2p, 27% N 2p"], [16.8, 36.3, 2, "44% C 2p, 29% N 2p"], [17.7, 40.8, 2, "34% C 2p, 20% N 2p"], [21.1, 32.6, 2, "51% C 2s, 39% H 1s"], [21.5, 43.2, 2, "31% C 2s, 30% H 1s"], [23.4, 38.3, 2, "39% C 2s, 25% N 2p"], [24.1, 39.5, 2, "50% C 2s, 25% H 1s"], [26.9, 50.8, 2, "44% N 2s, 24% C 2p"], [29.6, 49.1, 2, "41% N 2s, 32% C 2s"], [280.2, 435.5, 10, "99% C 1s", "DFT's"], [391.8, 601.3, 4, "100% N 1s", "DFT's"]], "BEB_cross_section_Å²": {"8 eV": 0.543, "10 eV": 1.38, "12 eV": 2.41, "15 eV": 4.73, "20 eV": 9.63, "30 eV": 16.5, "50 eV": 21.7, "70 eV": 22.6, "100 eV": 21.6, "200 eV": 16.8, "500 eV": 9.74, "1000 eV": 5.87}, "its_peak": {"eV": 69, "Å²": 22.6}, "BEB_rate_coefficient_for_Maxwellian_electrons_m³_per_s": {"kT = 2 eV": 1.7e-15, "kT = 3 eV": 8.5e-15, "kT = 5 eV": 4e-14, "kT = 10 eV": 1.8e-13}, "agreement": "Its first level, at 6.26 eV, is 8% above ωB97M-V's vertical ionisation energy. Its peak is 12% above that on Hartree–Fock's levels, and its rate at kT = 3 eV is 2% below theirs."}, "in_ωB97M-V": {"dipole_moment_D": 4.05, "mean_polarisability_Å³": 18.5}, "atoms_in_ωB97X-D3(BJ)_Å": "Al 0.000 0.000 0.000; C -1.048 1.367 -0.959; H -2.107 1.063 -1.032; H -0.671 1.526 -1.984; H -1.011 2.344 -0.449; C -0.411 -2.897 -1.383; N -0.506 -1.836 -0.409; C -1.005 -1.979 0.814; C -1.547 -3.254 1.394; N -0.930 -0.837 1.490; C -1.349 -0.698 2.864; H -1.401 -3.298 -1.666; H 0.215 -3.739 -1.037; H 0.053 -2.498 -2.296; H -1.641 -4.042 0.638; H -0.875 -3.608 2.192; H -2.532 -3.074 1.850; H -1.160 0.334 3.193; H -0.797 -1.369 3.546; H -2.429 -0.894 2.994", "run_times": ["ωB97X-D3(BJ) relaxations of a neutral species, with its vibrations, and its single points in four functionals and with spin–orbit coupling, and its ions at that structure, its Hartree–Fock orbitals and its dipole in small fields, in PySCF (20 atoms): 1,602 s on 8 vCPUs (AMD EPYC).", "ωB97X-D3(BJ) single points of a neutral and its cation, with the neutral's Hartree–Fock orbitals and G0W0 levels, in PySCF (20 atoms): 284 s on 8 vCPUs (AMD EPYC)."]}